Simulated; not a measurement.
{"formula": "FePd4PtP", "space_group": "P4/mmm", "property": "electric field gradients and quadrupole couplings", "method": {"name": "r²SCAN", "program": "dft", "known_error": "In our tests on 74 crystals, none a known magnet or with a U, 83 quadrupole couplings lay typically 10% from the measured ones, but small ones can be far off, and in four salts with nearly degenerate d orbitals Fe's Mössbauer splittings were mostly 1.6 to 3 times too large."}, "notes": ["The gradients are for atoms at rest. Vzz is the tensor's principal value of largest size.", "Spin–orbit coupling is left out, which can move the gradients at and beside Pt. In our tests it moved some heavy elements' by next to nothing, and Bi's in Bi₂Se₃ by over half.", "The gradients are those of the magnetic state, whose order, uneven filling of the orbitals or slight distortion can give a site a gradient or an asymmetry that the structure's symmetry forbids. Where it makes a site's atoms differ, the largest is given.", "The remaining notes are on the crystal's structure and ground state.", "r²SCAN puts the magnetic metals Cr, Fe and Co too low in energy beside many of their compounds, so one that has been made can seem unstable, most of all where that element is among its competing phases.", "A non-collinear magnetic order, of which none was calculated, may be lower.", "r²SCAN can give a metal moments that are too large, or that the real one lacks, and can choose the wrong order."], "caution": "Some of these results are doubtful; see the notes after them.", "structure": {"cell": {"a": 3.875, "c": 6.862}, "sites": [["Fe", "1a", 0, 0, 0], ["Pd", "4i", 0, 0.5, 0.2913], ["Pt", "1c", 0.5, 0.5, 0], ["P", "1d", 0.5, 0.5, 0.5]], "relaxed_in": "r²SCAN", "starting_structure": "a calculated one from the Open Quantum Materials Database"}, "values": {"sites": {"Fe": {"Vzz_1e21_V_per_m2": 5.75, "asymmetry": 0.0, "Vzz_axis": "along c"}, "Pd": {"Vzz_1e21_V_per_m2": null}, "Pt": {"Vzz_1e21_V_per_m2": null}, "P": {"Vzz_1e21_V_per_m2": 0.85, "asymmetry": 0.0}}}, "ground_state": {"method": "r²SCAN", "program": "dft", "energy_above_hull_meV_per_atom": 2, "magnetic_order": "antiferromagnetic"}, "notes_on_the_results": {"notes": ["In 10²¹ V/m², Vzz comes out as +1.25 (asymmetry 0.38) at Pd and −6.32 (asymmetry 0.00) at Pt. That isn't given as a value, since it's what is left of large parts that cancel, on which our codes have disagreed.", "By Löwdin's projections, Fe's d orbitals hold 6.32 electrons, and dxy + dx²−y² − (dxz + dyz)/2 − dz² is +0.24, with z along the axis of Vzz. These counts move charge from anions to cations, so they compare only between sites with like neighbours, and to about 0.03 electron. A positive imbalance makes Vzz more positive, but uneven p orbitals, which aren't counted, often outweigh it.", "At P, a coarser mesh of k-points may change the gradient by up to a quarter, or by 0.04 × 10²¹ V/m² where it is small."]}, "run_times": {"this_property": ["r²SCAN single point with electric field gradients, 2 runs (14 atoms, spin-polarised): 20 s (486 k-points) and 29 s (864 k-points) on 16 vCPUs (AMD EPYC).", "r²SCAN single point (14 atoms, 486 k-points, spin-polarised): 57 s on 16 vCPUs (AMD EPYC).", "Together these used 28 vCPU-minutes."]}}